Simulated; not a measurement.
{"formula": "C12H13IN2O4", "space_group": "P2_1", "property": "Bader charges", "method": {"name": "r²SCAN+rVV10, with Bader's analysis of the density", "program": "our DFT code", "known_error": "In our tests on over 100 crystals, our DFT code's and VASP's mean charges of an element differed by 0.01 e in the median, and by about 0.3 e at most, in perchlorates, where our DFT code's match a calculation with all the electrons."}, "notes": ["Sites are numbered by element in the order of the structure's list, and are given only where an element's atoms differ by 0.05 e or more.", "A Bader charge is not an oxidation state: in a salt it's usually smaller, and in an alloy it also counts how the atoms share the space.", "Our own script averages the atoms' charges, and gives any maximum of the density on a bond between two like atoms of a non-metal or metalloid to those atoms.", "The values leave out spin–orbit coupling.", "The remaining notes are on the crystal's structure and ground state.", "In a crystal of molecules, the gap in r²SCAN+rVV10 was typically 35 to 45% narrower than by G₀W₀ in our tests."], "values": {"mean_charges_e": {"C": 0.3, "H": 0.32, "O": -1.27, "N": -1.36, "I": 0.09}, "charges_of_unlike_sites_e": {"C1": -0.01, "C2": 0.47, "C3": 0.58, "C4": 0.0, "C5": 0.47, "C6": 0.01, "C7": 0.01, "C8": 0.01, "C9": 1.7, "C10": 0.59, "C11": 0.0, "C12": -0.26, "H1": 0.07, "H2": 0.11, "H3": 0.63, "H4": 0.07, "H5": 0.14, "H6": 0.09, "H7": 0.1, "H8": 0.55, "H9": 0.64, "H10": 0.08, "H11": 0.63, "H12": 0.52, "H13": 0.47, "O1": -1.29, "O2": -1.23, "O3": -1.28, "O4": -1.26, "N1": -1.39, "N2": -1.33}, "mean_basin_volumes_Å3": {"C": 10.0, "H": 4.4, "O": 17.6, "N": 14.7, "I": 44.4}}, "structure": {"cell": {"a": 4.416, "b": 17.842, "c": 8.278, "beta": 93.54}, "sites": [["C", "2a", 0.0294, 0, 0.0726], ["C", "2a", 0.0706, 0.3759, 0.472], ["C", "2a", 0.084, 0.0697, 0.1489], ["C", "2a", 0.0651, 0.6338, 0.9113], ["C", "2a", 0.1004, 0.2755, 0.6552], ["C", "2a", 0.1166, 0.7369, 0.4348], ["C", "2a", 0.1757, 0.4962, 0.0626], ["C", "2a", 0.1477, 0.8405, 0.6237], ["C", "2a", 0.2029, 0.9322, 0.1275], ["C", "2a", 0.2512, 0.7685, 0.579], ["C", "2a", 0.2685, 0.6292, 0.0449], ["C", "2a", 0.3223, 0.5601, 0.1199], ["H", "2a", 0.0181, 0.6872, 0.8534], ["H", "2a", 0.158, 0.4308, 0.444], ["H", "2a", 0.1718, 0.3243, 0.0066], ["H", "2a", 0.2114, 0.4425, 0.1219], ["H", "2a", 0.2063, 0.2544, 0.7676], ["H", "2a", 0.1845, 0.6818, 0.3961], ["H", "2a", 0.2391, 0.8672, 0.7338], ["H", "2a", 0.3589, 0.3734, 0.6767], ["H", "2a", 0.3698, 0.0239, 0.2924], ["H", "2a", 0.3845, 0.6795, 0.0887], ["H", "2a", 0.5235, 0.3223, -0.0101], ["H", "2a", 0.4537, 0.2554, 0.2223], ["H", "2a", 0.4776, 0.1793, 0.355], ["O", "2a", 0.1636, 0.8718, 0.051], ["O", "2a", 0.2818, 0.0761, 0.2782], ["O", "2a", 0.3523, 0.293, 0.0274], ["O", "2a", 0.3912, 0.9396, 0.2497], ["N", "2a", 0.192, 0.3439, 0.6088], ["N", "2a", 0.4669, 0.733, 0.6687], ["I", "2a", 0.4028, 0.0557, 0.6638]], "relaxed_in": "r²SCAN+rVV10", "starting_structure": "a measured one from the Crystallography Open Database"}, "ground_state": {"method": "r²SCAN+rVV10", "program": "our DFT code", "energy_above_hull_meV_per_atom": 196, "magnetic_order": "none"}, "run_times": {"this_property": ["Our DFT code, r²SCAN+rVV10 single point with Bader charges (64 atoms, 72 k-points): 50 s on 16 vCPUs (Intel Xeon)."]}}